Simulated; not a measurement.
{"formula": "HfRu", "space_group": "Pm-3m", "property": "relaxed structure and ground state", "method": {"name": "PBEsol", "program": "VASP 6.6.1", "in_general": "The crystal is relaxed with density functional theory in VASP, a plane-wave PAW code, using PBEsol, a GGA functional, with spin. DFT starts from a learned potential's guess (PET-MAD or PET-OMat) where that lies near the starting structure, and from the starting structure too where the guess goes far. A few collinear magnetic orders are tried wherever a moment survives, and the relaxation keeps the starting symmetry unless such an order lowers it. All this is at 0 K, for perfectly ordered crystals, without zero-point energy, spin–orbit coupling, a Hubbard U or long-range dispersion forces. VASP gives the energies, forces and stresses, and our own optimiser moves the atoms and the cell, with the stress corrected for the finite cutoff."}, "structure": {"cell": {"a": 3.206}, "sites": [["Hf", "1a", 0, 0, 0], ["Ru", "1b", 0.5, 0.5, 0.5]], "relaxed_in": "PBEsol", "starting_structure": "a measured one from the Crystallography Open Database", "before_relaxation": {"space_group": "Pm-3m", "cell": {"a": 3.233}, "sites": [["Hf", "1a", 0, 0, 0], ["Ru", "1b", 0.5, 0.5, 0.5]]}}, "values": {"volume_Å3_per_atom": 16.48, "density_g_per_cm3": 14.08, "formation_energy_eV_per_atom": -0.772, "band_gap_eV": 0.0, "magnetic_order": "none"}, "measured": ["Measured at an unlisted temperature: a = 3.233 Å (Moscow university chemistry bulletin 27, 96, 1972; COD 1538250). The relaxed volume is 2.5% smaller."], "notes_on_the_results": {"notes": ["Relaxed HfRu: space group Pm-3m, 2 atoms in the primitive cell, 16.48 Å³ per atom, 14.08 g/cm³", "Neighbours: Hf has 8 Ru at 2.78 Å and 6 Hf at 3.21 Å. Ru has 8 Hf at 2.78 Å and 6 Ru at 3.21 Å.", "Formation energy: −0.772 eV per atom, from hcp Hf (space group P6_3/mmc) and hcp Ru (space group P6_3/mmc).", "Magnetism: no moments. No lower state came from starting with parallel spins.", "Band gap (PBEsol): none, so it is a metal. Its electrons could fill whole bands, but these overlap the next by at least 1.67 eV. The density of states at the Fermi level, averaged over about 0.1 eV, is 0.20 per eV per atom."]}, "run_times": {"this_calculation": ["VASP, PBEsol single point, 3 runs (2 atoms, light settings): from 7 s (1,372 k-points) to 10 s (1,372 k-points, spin-polarised) on 16 vCPUs, summing to 27 s.", "The learned potential PET-OMat, finite-difference Hessian to precondition DFT's relaxation, 2 runs (2 atoms): 10 to 11 s each on 4 vCPUs (Intel Xeon).", "VASP, PBEsol relaxation, 2 runs (2 atoms, 3 steps): 17 s (1,372 k-points) and 26 s (3,456 k-points) on 16 vCPUs (AMD EPYC).", "VASP, PBEsol single point with band energies (2 atoms, 1,372 k-points, bands at 140 k-points): 14 s on 16 vCPUs (AMD EPYC).", "Together these used 24 vCPU-minutes."]}}